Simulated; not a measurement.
{"what": "The passage of one K atom through monolayer 1T-SnS₂ with two S vacancies, one in each face and as close as they can be.", "series": ["Metals through monolayer 1T-SnS₂ with two S vacancies, one in each face and as close as they can be (the metal changes)", "K through openings in monolayer 1T-SnS₂ (the opening changes)", "K through sheets with two chalcogen vacancies, one in each face and as close as they can be (the sheet changes)"], "method": "Plane-wave PAW DFT in our DFT code, with a smooth cutoff about 330 eV, Gaussian smearing of 0.01 eV, a dipole correction and a search for lower electronic states at each minimum and top. Structures, and every value that names no other method, are from r²SCAN+rVV10 on Γ alone, at its own lattice constant. The values of HSE06+rVV10, rev-vdW-DF2, RPBE are single points at those structures, and not their own minima or saddles. HSE06's rVV10 has our DFT code's own fitted damping. RPBE has no dispersion. Each value under energies includes the change that r²SCAN+rVV10 gave on a Γ-centred 3×3 k-mesh. The periodic cell is neutral, with one guest, and the sheet free-standing, with no substrate, metal film or field. Energies are static, with no zero-point or thermal terms, and with collinear spin and no spin–orbit coupling.", "search": "The learned potential PET-MAD-S 1.6 proposed the structures: it dropped the atom on up to ten spots of each face (or of one, where they're alike) and put it at 16 random places in the sheet, all within 3.4 Å of the defect's middle, and relaxed 11 ways through, of which 2 had their minima relaxed in DFT. The minima and tops given here were then relaxed in r²SCAN+rVV10, with every atom free and the cell fixed, the tops by a climbing elastic band. The atom was also dropped into the widest channel in r²SCAN+rVV10 itself. The path is the lowest over all those hops, which may be joined through copies by symmetry. Hops that looked far lower than the highest weren't climbed. No path was tried on which the atom stays behind in place of one of the sheet's, so a lower route may exist. The landings and the path were chosen on the coarser k-mesh. In choosing the deepest minimum, one more within 0.15 eV of the lowest was also compared on the finer one.", "lab_check": "The barriers are unchecked, as we found no measured one for a metal's passage through a known opening. Against related measurements, mostly on supported sheets or bulk crystals, r²SCAN+rVV10 missed two of our marks. Taking a top under the free atom's energy plus 0.3 eV as passable, it gave 4 of 5 reported outcomes (3 of them inferred with DFT's help), but not the only one that was blocked, Au at bilayer silica. For K on graphene it gave a binding 46% (0.46 eV) stronger, and a height just over 7% lower, than those on graphite, against marks of 25% and 7%. It met our marks on 6 bond lengths in graphene's holes (1.2% off on average; 4 are EXAFS fits of N-doped carbon powders) and on adatoms' sites and magnetism (5 of 6 right, but not Co's site).", "known_errors": "The search can miss a lower path or minimum. A second one, with other random starts and twice the effort, moved 5 of 58 random cases' barriers by over 0.1 eV: one down by 0.4 eV (53%), and four up by 8 to 14%. Another learned potential led DFT to a barrier over 0.1 eV lower in 2 of 27 (by 4 to 5%), and to such a deeper minimum in 1 of 28 (by 7% of its binding). Cells about twice as large moved 10 barriers by 0.05 eV on average (1.5% of their mean, but 45% of the smallest), and their binding energies by up to 7%, though the cases that depend most on the k-mesh weren't among them. In 4 cases VASP, on the same structures, differed by up to 0.02 eV in the barrier (at most 8%) and up to 0.13 eV in the binding energy (29% of that one).", "definitions": "A minimum counts if the guest has pulled none of the sheet's atoms from its place and lies within 4.2 Å of the defect's axis, or else only where no other was found. A landing is the lowest such one that an atom dropped from that side relaxed into, which can lie within the sheet, or at which the proposed paths stopped at over 2.0 Å from the middle on that side, if the way from there has the same top. A barrier is the path's top over that landing, so it leaves out the energy to get away again afterwards. The binding energy is the free atom's and the empty sheet's, less that of the deepest minimum that counts, which needn't lie on the path. A height is over the sheet's middle plane, as that lies about the atom. The solid metal is bcc K. An atom is out of its place if it has lost over half of its bonds or, except at a landing, if the guest has taken its site. Such exchanges weren't searched for, and can lie much deeper.", "empty_sheet": {"cell": "Sn16S30", "unstrained_lattice_constant_A": 3.655, "faces_are_alike": true, "widest_straight_channel_radius_to_the_nuclei_A": 2.09, "cell_moment_muB": {"r²SCAN+rVV10": 0.0, "HSE06+rVV10": 0.0, "rev-vdW-DF2": 0.0, "RPBE": 0.0}, "highest_filled_and_lowest_empty_level_from_the_upper_vacuum_eV": {"r²SCAN+rVV10": [-6.17, -5.03], "HSE06+rVV10": [-6.42, -4.85]}, "about": "This is the lowest form that was found from starts near the plain cut. One whose atoms have hopped to other sites could be lower.", "largest_move_as_the_opening_relaxed_A": 0.64}, "free_atom_moment_muB": {"r²SCAN+rVV10": 1.0, "HSE06+rVV10": 1.0, "rev-vdW-DF2": 1.0, "RPBE": 1.0}, "outcome": "The highest hop stays outside the sheet, on one face, so the crossing itself is easier than the barrier.", "energies": {"barrier_from_above_eV": {"r²SCAN+rVV10": 1.48, "HSE06+rVV10": 1.56, "rev-vdW-DF2": 1.32, "RPBE": 1.12}, "binding_energy_eV": {"r²SCAN+rVV10": 2.82, "HSE06+rVV10": 2.68, "rev-vdW-DF2": 2.6, "RPBE": 2.24}, "top_over_the_free_atom_eV": {"r²SCAN+rVV10": -1.34, "HSE06+rVV10": -1.12, "rev-vdW-DF2": -1.29, "RPBE": -1.12}, "deepest_minimum_over_the_solid_metal_eV": {"r²SCAN+rVV10": -1.9}, "top_over_the_solid_metal_eV": {"r²SCAN+rVV10": -0.42}, "deepest_minimum_over_an_adatom_on_the_perfect_sheet_eV": {"r²SCAN+rVV10": -0.08, "HSE06+rVV10": -0.11, "rev-vdW-DF2": 0.05, "RPBE": 0.02}, "top_over_an_adatom_on_the_perfect_sheet_eV": {"r²SCAN+rVV10": 1.4, "HSE06+rVV10": 1.45, "rev-vdW-DF2": 1.36, "RPBE": 1.14}}, "agreement": {"barrier_from_above": "The 4 functionals span 0.44 eV (30% of r²SCAN+rVV10's value), and agree on the sign.", "binding_energy": "The 4 functionals span 0.58 eV (21% of r²SCAN+rVV10's value), and agree on the sign.", "top_over_the_free_atom": "The 4 functionals span 0.22 eV (16% of r²SCAN+rVV10's value), and agree on the sign."}, "rates": {"about": "log₁₀ of the passages a second of an atom at the upper landing, by Arrhenius's law with an assumed, and not calculated, attempt frequency of 10¹³ per second. It leaves out getting away on the far side, and the atom's leaving by easier ways.", "at_100_C": {"r²SCAN+rVV10": -7.0, "HSE06+rVV10": -8.1, "rev-vdW-DF2": -4.8, "RPBE": -2.1, "spread_in_decades": 5.9}, "at_400_C": {"r²SCAN+rVV10": 1.9, "HSE06+rVV10": 1.3, "rev-vdW-DF2": 3.1, "RPBE": 4.6, "spread_in_decades": 3.3}}, "landing_from_above": {"height_A": 3.29, "nearest_neighbours_A": {"S": [3.15, 3.18]}, "guest_hirshfeld_moment_muB": 0.01, "guest_bader_charge_e": 0.89, "largest_move_of_a_sheet_atom_A": 0.4, "cell_moment_muB": {"r²SCAN+rVV10": 1.0, "HSE06+rVV10": 1.0, "rev-vdW-DF2": 1.0, "RPBE": 1.0}, "highest_filled_and_lowest_empty_level_from_the_upper_vacuum_eV": {"r²SCAN+rVV10": [-4.84, -4.41], "HSE06+rVV10": [-5.02, -4.25]}}, "top_of_the_path": {"height_A": -2.88, "nearest_neighbours_A": {"S": [3.16], "Sn": [3.69]}, "guest_hirshfeld_moment_muB": 0.06, "guest_bader_charge_e": 0.88, "sheet_bonds_opened": ["S–Sn from 2.63 to 4.61 Å"], "largest_move_of_a_sheet_atom_A": 2.85, "cell_moment_muB": {"r²SCAN+rVV10": 1.0, "HSE06+rVV10": 1.0, "rev-vdW-DF2": 1.0, "RPBE": 1.0}, "highest_filled_and_lowest_empty_level_from_the_upper_vacuum_eV": {"r²SCAN+rVV10": [-5.72, -5.28], "HSE06+rVV10": [-5.77, -5.12]}, "energy_of_bending_the_sheet_alone_eV": 1.66}, "path": {"about": "From above to below, in r²SCAN+rVV10, without the finer mesh. Energies count from the landing from above, and the images' include the smearing's entropy.", "steps": [{"minimum_eV": 0.0, "height_A": 3.29, "nearest_neighbours_A": {"S": [3.15, 3.18]}}, {"hop": "not climbed, as it looked far lower than the highest"}, {"minimum_eV": 0.03, "height_A": 3.09, "nearest_neighbours_A": {"S": [3.08, 3.23]}}, {"hop": "climbed", "top_eV": 0.9, "images_height_A": [3.09, 2.63, 2.42, 2.26, 2.34], "images_eV": [0.03, 0.34, 0.72, 0.9, 0.69], "images_cell_moment_muB": [1.0, 1.0, 1.0, 1.0, 1.0]}, {"minimum_eV": 0.69, "height_A": 2.34, "nearest_neighbours_A": {"S": [3.07, 3.09]}}, {"hop": "climbed", "top_eV": 1.0, "images_height_A": [2.34, 2.24, 1.31, 0.29, -0.1, -0.4, -1.06, -1.7], "images_eV": [0.69, 0.7, 0.83, 0.98, 1.0, 0.98, 0.93, 0.92], "images_cell_moment_muB": [1.0, 1.0, 1.0, 1.0, 1.0, 1.0, 1.0, 1.0]}, {"minimum_eV": 0.92, "height_A": -1.7, "nearest_neighbours_A": {"S": [3.13, 3.16, 3.21], "Sn": [3.52]}}, {"hop": "climbed", "top_eV": 1.38, "images_height_A": [-1.7, -2.42, -2.88, -3.43, -3.59, -3.63, -3.5, -3.36, -3.29], "images_eV": [0.92, 1.07, 1.38, 1.25, 0.83, 0.4, 0.38, 0.04, 0.0], "images_cell_moment_muB": [1.0, 1.0, 1.0, 1.0, 1.0, 1.0, 1.0, 1.0, 1.0]}, {"minimum_eV": 0.0, "height_A": -3.29, "nearest_neighbours_A": {"S": [3.15, 3.18]}}], "crosses_this_far_from_the_axis_A": 1.4}, "structures": {"about": "Cartesian positions in Å, from r²SCAN+rVV10, of the guest and of 24 of the sheet's atoms about its way.", "cell": [[14.62, 0.0, 0.0], [-7.31, 12.662, 0.0], [0.0, 0.0, 17.0]], "empty": ["Sn -0.93 1.43 -0.62", "S -0.83 3.43 1.08", "S -2.94 2.68 -1.66", "Sn 2.73 -4.71 0.12", "Sn 0.93 -1.43 0.62", "S 2.94 -2.68 1.66", "S 0.83 -3.43 -1.08", "Sn 2.96 1.70 -0.58", "S 4.48 0.63 1.28", "S 2.75 -0.53 -1.54", "Sn 0.91 4.70 -0.26", "S 2.71 3.53 1.17", "S 1.10 2.77 -1.89", "Sn 4.54 -1.55 -0.04", "S 4.50 -3.69 -1.45", "S -4.83 -2.78 1.72", "Sn -4.54 1.55 0.04", "S -2.75 0.53 1.54", "S -4.48 -0.63 -1.28", "Sn -0.91 -4.70 0.26", "S 0.95 -5.84 1.61", "Sn -2.96 -1.70 0.58", "S -1.10 -2.77 1.89", "S -2.71 -3.53 -1.17"], "landing_from_above": ["K 0.12 1.04 2.89", "Sn -0.90 1.50 -0.86", "S -0.84 3.39 1.02", "S -2.99 2.73 -1.70", "Sn 2.74 -4.72 0.08", "Sn 1.02 -1.43 0.23", "S 2.86 -2.65 1.56", "S 0.83 -3.54 -1.22", "Sn 2.78 1.60 -0.40", "S 4.53 0.54 1.38", "S 2.85 -0.65 -1.65", "Sn 0.94 4.72 -0.25", "S 2.67 3.67 1.30", "S 1.07 2.86 -1.96", "Sn 4.58 -1.57 -0.05", "S 4.54 -3.71 -1.45", "S -4.81 -2.77 1.74", "Sn -4.55 1.57 0.04", "S -2.73 0.53 1.56", "S -4.45 -0.62 -1.25", "Sn -0.91 -4.70 0.26", "S 0.96 -5.82 1.59", "Sn -2.93 -1.70 0.59", "S -1.04 -2.70 1.85", "S -2.71 -3.53 -1.16"], "top_of_the_path": ["K -0.61 -1.10 -2.48", "Sn -1.00 2.60 -3.21", "S -0.92 3.63 1.28", "S -3.04 2.88 -1.81", "Sn 2.74 -4.75 0.25", "Sn 0.85 -1.48 0.88", "S 2.91 -2.69 1.77", "S 0.81 -3.45 -0.92", "Sn 2.92 1.64 -0.42", "S 4.51 0.58 1.35", "S 2.67 -0.57 -1.45", "Sn 0.81 4.67 -0.08", "S 2.67 3.50 1.28", "S 1.08 2.79 -1.81", "Sn 4.51 -1.59 0.04", "S 4.47 -3.69 -1.37", "S -4.82 -2.76 1.75", "Sn -4.41 1.46 -0.08", "S -2.26 0.49 0.96", "S -4.52 -0.72 -1.36", "Sn -0.91 -4.80 0.41", "S 0.96 -5.94 1.70", "Sn -2.91 -1.77 0.65", "S -1.12 -2.88 2.07", "S -2.66 -3.56 -1.09"]}, "run_times": ["relaxation with r²SCAN+rVV10 in our DFT code (3 atoms): 7 s on 8 vCPUs (AMD EPYC).", "starting structures, relaxed by the learned potential PET-MAD-S 1.6 (46 atoms): 40 s on 4 vCPUs (AMD EPYC).", "r²SCAN+rVV10 relaxations in our DFT code, with searches for lower electronic states, 26 runs (46 to 47 atoms): 23 to 242 s each on 16 vCPUs (AMD EPYC, AMD EPYC 9755).", "a search for resting places and paths, by the learned potential PET-MAD-S 1.6 (47 atoms): 886 s on 8 vCPUs (AMD EPYC).", "r²SCAN+rVV10 climbing elastic band in our DFT code, with a search for lower electronic states at its top, 6 runs (47 atoms): 452 to 1,992 s each on 16 vCPUs (AMD EPYC, Intel Xeon).", "single points in our DFT code, with searches for lower electronic states, by r²SCAN+rVV10, rev-vdW-DF2, RPBE, 5 runs (1 to 47 atoms): 65 to 383 s each on 16 vCPUs (AMD EPYC, AMD EPYC 9755, Intel Xeon).", "HSE06+rVV10 single point in our DFT code, started from r²SCAN+rVV10's, with searches for lower electronic states, 2 runs (47 atoms): 15 to 24 s each on one H100.", "single points in our DFT code, with searches for lower electronic states, by r²SCAN+rVV10 (46 atoms): 32 s on 16 vCPUs (Intel Xeon).", "HSE06+rVV10 single point in our DFT code, started from r²SCAN+rVV10's, with searches for lower electronic states, 2 runs (1 to 46 atoms): 12 to 21 s each on one H200.", "r²SCAN+rVV10 relaxation of the solid metal in our DFT code (1 atoms): 13 s on 8 vCPUs (AMD EPYC)."]}